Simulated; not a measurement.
{"formula": "Rb3CuHg2Cl8", "space_group": "P-3m1", "property": "band gap", "method": {"name": "HSE06, without phonons or spin–orbit coupling, but for the values that name the coupling", "program": "dft", "known_error": "In our tests on 80 compounds of Cu or Ag, HSE06 missed the measured gap by 0.35 eV on average, and was usually too narrow."}, "notes": ["The change that spin–orbit coupling makes to the gap is from HSE06 made self-consistent with it.", "The remaining notes are on the crystal's structure and ground state.", "r²SCAN binds monovalent Cu in halides too weakly against divalent Cu and the metal, by 0.3 to 0.5 eV for each Cu atom in our tests against measurement. So it makes the real CuCl, CuBr and CuI unstable, and halides with less Cu too stable."], "structure": {"cell": {"a": 7.081, "c": 9.374}, "sites": [["Rb", "1a", 0, 0, 0], ["Rb", "2d", "1/3", "2/3", 0.3972], ["Cu", "1b", 0, 0, 0.5], ["Hg", "2d", "1/3", "2/3", 0.81], ["Cl", "2d", "1/3", "2/3", 0.0664], ["Cl", "6i", 0.1564, 0.8436, 0.6659]], "relaxed_in": "r²SCAN+rVV10", "starting_structure": "a calculated one from the Alexandria database"}, "values": {"band_gap_eV": 1.67, "gap_type": "direct", "valence_top_at": "Γ", "conduction_bottom_at": "Γ", "least_direct_gap_eV": 1.67, "band_gap_with_spin_orbit_eV": 1.64, "least_direct_gap_with_spin_orbit_eV": 1.64}, "ground_state": {"method": "r²SCAN+rVV10", "program": "dft", "energy_above_hull_meV_per_atom": 72, "band_gap_eV": 0.59, "band_gap_with_spin_orbit_eV": 0.57, "magnetic_order": "none"}, "notes_on_the_results": {"notes": ["The valence bands are as high at L, to within 0.01 eV."]}, "run_times": {"this_property": ["HSE06 single point with band energies, 2 runs (14 atoms): 26 s (18 k-points, bands at 1 k-point) and 44 s (36 k-points, bands at 3 k-points) on 16 vCPUs (Intel Xeon).", "HSE06+SOC single point with band energies (14 atoms, 18 k-points, bands at 1 k-point): 33 s on 32 vCPUs (AMD EPYC).", "Together these used 36 vCPU-minutes."]}}